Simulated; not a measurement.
{"formula": "ZrV6Sn4", "space_group": "R-3m", "property": "Bader charges", "method": {"name": "r²SCAN, with Bader's analysis of the density", "program": "our DFT code", "known_error": "In our tests on over 100 crystals, our DFT code's and VASP's mean charges of an element differed by 0.01 e in the median, and by about 0.3 e at most, in perchlorates, where our DFT code's match a calculation with all the electrons."}, "notes": ["Sites are numbered by element in the order of the structure's list, and are given only where an element's atoms differ by 0.05 e or more.", "A Bader charge is not an oxidation state: in a salt it's usually smaller, and in an alloy it also counts how the atoms share the space.", "Our own script averages the atoms' charges, and gives any maximum of the density on a bond between two like atoms of a non-metal or metalloid to those atoms.", "Electrons between the atoms, as in an electride, count as an atom's unless the density has a maximum there.", "The values leave out spin–orbit coupling.", "The remaining notes are on the crystal's structure and ground state.", "r²SCAN can give a metal moments that are too large, or that the real one lacks, and can choose the wrong order."], "caution": "The crystal's structure or ground state is in some doubt; see the notes after the results.", "structure": {"cell": {"a": 5.504, "c": 21.868}, "sites": [["Zr", "3a", 0, 0, 0], ["V", "18h", 0.1528, 0.8472, 0.4391], ["Sn", "6c", 0, 0, 0.13], ["Sn", "6c", 0, 0, 0.3295]], "relaxed_in": "r²SCAN", "starting_structure": "a calculated one from the Open Quantum Materials Database"}, "values": {"mean_charges_e": {"Zr": 1.39, "V": 0.52, "Sn": -1.13}, "charges_of_unlike_sites_e": {"Sn1": -1.22, "Sn2": -1.04}, "mean_basin_volumes_Å3": {"Zr": 16.2, "V": 12.9, "Sn": 24.4}}, "ground_state": {"method": "r²SCAN", "program": "our DFT code", "energy_above_hull_meV_per_atom": 39, "magnetic_order": "ferrimagnetic", "kind_of_order_is_decided_in_this_method": false}, "notes_on_the_results": {"notes": ["The remaining notes are on the crystal's structure and ground state.", "The magnetic order is undecided, since the lowest states are too close to rank with confidence.", "In its magnetic order, a distortion strains the crystal by up to 0.4% and shifts atoms by up to 0.03 Å, which is averaged out in the structure that is given."]}, "run_times": {"this_property": ["Our DFT code, r²SCAN single point with Bader charges (11 atoms, 486 k-points, spin-polarised): 1.7 min on 16 vCPUs (AMD EPYC)."]}}